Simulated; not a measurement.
{"formula": "ScN", "space_group": "Fm-3m", "property": "self-trapping of a carrier as a small polaron", "of": {"carrier": "electron"}, "method": {"name": "r²SCAN supercell at one k-point, searched from several distortions in PBEsol, with the carrier's self-interaction avoided by taking its energy from an orbital of the distorted, neutral cell and its forces from a run with a twentieth of it", "program": "VASP 6.6.1, with our DFT code for the permittivities", "known_error": "In 34 cases in oxides and halides, of which only three were free holes, it agreed with measurement on whether a carrier traps itself."}, "notes": ["A starting distortion around a single atom was calculated for Sc, and for no other element."], "caution": "The crystal's structure or ground state is in some doubt; see the notes after the results.", "structure": {"cell": {"a": 4.498}, "sites": [["Sc", "4a", 0, 0, 0], ["N", "4b", 0.5, 0.5, 0.5]], "relaxed_in": "r²SCAN", "starting_structure": "a measured one from the Crystallography Open Database"}, "values": {"trapping_energy_eV": 0.0}, "ground_state": {"method": "r²SCAN", "program": "our DFT code", "energy_above_hull_meV_per_atom": 0, "magnetic_order": "none"}, "notes_on_the_results": {"notes": ["The supercell has 54 atoms, and its images lie 9.5 Å apart. In that cell, at one mean-value k-point, away from Γ, VASP relaxed two starting distortions with PBEsol, in which none bound the electron, and then the likeliest of them with r²SCAN. In r²SCAN, at that k-point, the undistorted cell's lowest empty orbital is 84% on Sc and 16% on N, counting only what lies within spheres about the atoms, which would miss much of it if it is s-like.", "No self-trapped electron was found. From the likeliest starting structure it spread too far to count as localised in both functionals, even when the forces that it exerts on the atoms were artificially increased. So the trapping energy is given as 0. A large polaron, wider than the cell, isn't ruled out.", "The remaining notes are on the crystal's structure and ground state.", "In r²SCAN, a gap as narrow as this crystal's is often half the real one, or less."]}, "run_times": {"this_property": ["Our DFT code, r²SCAN single point (2 atoms, 7×7×7 k-mesh): 4 s on 4 vCPUs (AMD EPYC).", "Our DFT code, r²SCAN DFPT Γ-point phonons, permittivity and Born charges with their ground state (2 atoms, 10×10×10 k-mesh, 14×14×14 k-mesh for the density and further k-points of its own for the field's response): 13 s on 4 vCPUs (AMD EPYC)."]}}